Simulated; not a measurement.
{"formula": "Ta2O5", "space_group": "Cm", "property": "point defect", "of": {"defect": "C on O's site", "site": ["O", "4b", 0.4255, 0.269, 0.3751]}, "method": {"name": "HSE06 supercell at one k-point, with the atoms held where r²SCAN left them after a search in PBEsol, and corrected for its size", "program": "VASP 6.6.1, with our DFT code for the band gap and the permittivities, and pydefect 0.10.1 for the correction"}, "notes": ["In such a compound of Ta, HSE06's gap may be too wide as well as too narrow, and the levels' depths err with it.", "The remaining notes are on the crystal's structure and ground state.", "In a wide-gap oxide of Ti, V, Nb, Ta, Mo or W, the gap in r²SCAN is typically 0 to 15% below the measured edge of absorption, by our tests."], "caution": "Some of these results are doubtful; see the notes after them.", "structure": {"cell": {"a": 12.646, "b": 6.989, "c": 7.149, "beta": 121.84}, "sites": [["Ta", "2a", 0, 0, 0], ["Ta", "2a", 0.0483, 0, 0.5536], ["Ta", "2a", 0.4796, 0, 0.4523], ["Ta", "2a", 0.5438, 0, 0.0457], ["Ta", "4b", 0.2739, 0.2641, 0.0405], ["O", "2a", 0.0739, 0, 0.3191], ["O", "2a", 0.3158, 0, 0.161], ["O", "2a", 0.5091, 0, 0.7393], ["O", "2a", 0.5946, 0, 0.3662], ["O", "2a", 0.7285, 0, 0.1449], ["O", "2a", 0.8262, 0, 0.9457], ["O", "2a", 0.9562, 0, 0.7042], ["O", "4b", 0.1249, 0.208, 0.0603], ["O", "4b", 0.165, 0.1949, 0.737], ["O", "4b", 0.4238, 0.2005, 0.9943], ["O", "4b", 0.4255, 0.269, 0.3751]], "relaxed_in": "r²SCAN", "starting_structure": "a calculated one from the Materials Project"}, "values": {"host_band_gap_eV": 4.64, "stable_charges": null, "transition_levels": [{"charges": "+4/-2", "above_valence_band_eV": null, "below_conduction_band_eV": null}]}, "ground_state": {"method": "r²SCAN", "program": "our DFT code", "energy_above_hull_meV_per_atom": 56, "magnetic_order": "none"}, "notes_on_the_results": {"notes": ["Charges from +4 to −2 were calculated, in a supercell of 84 atoms whose images lie 10.0 Å apart. There, at one mean-value k-point, away from Γ, VASP relaxed 25 defect structures with PBEsol, and then, with r²SCAN, the best at each charge that the defect held. A relaxation stops, often at its first step in the second functional, once it is predicted to gain under 4 meV more in the first or 8 meV in the second, and that gain is counted. One that runs out of steps may have up to 50 meV left. The size correction (after Kumagai and Oba) uses a static permittivity of 22 to 33 by axis. Of three sites it is on the one that is lowest at a charge of −2, by 0.14 and 0.51 eV in PBEsol. Its other charges were started only there, and on another site its levels may differ. Of the eleven sites that O has, only three were calculated.", "VASP then ran HSE06 on seven of the defect's structures and on the perfect cell, with the atoms held. Those are the states that were stable in r²SCAN or might become so, and the hybrid hasn't tested any other charge. The valence-band top is the perfect cell's highest level, moved by r²SCAN's step from its k-point to the true top, and the gap of 4.6 eV is HSE06's by our DFT code. These values leave out spin–orbit coupling, which narrows the ground state's gap by 0.04 eV.", "The study in r²SCAN has these doubts. The closed shell at a charge of 0 came out unstable beside a stable open one, from whose structure it wasn't started. So a lower form or spin of it may have been missed, and its energy and levels aren't settled. That charge may be the lowest in mid-gap, so the energy there isn't settled. The hybrid ran only on its structures, so a level beside a charge of 0 isn't settled here either.", "As the Fermi level rises through the gap, the defect's charge seems to go from +4 to −2. (+4/−2) isn't settled, and came out 3.05 eV above the valence-band top and 1.58 eV below the conduction-band bottom. It takes more than one electron at once (negative U), and there the charge +3 lies 0.19 eV higher, +2 lies 0.07 eV higher, +1 lies 0.79 eV higher, 0 lies 0.24 eV higher and −1 lies 0.12 eV higher.", "Counting from the valence-band top, the study from r²SCAN's energies, in the same gap, has (+4/−1) at 3.00 eV; (−1/−2) at 3.02 eV. Not all of that study's levels are settled.", "At a charge of −2, it has 3 Ta at 1.98 to 2.02 Å and 1 O at 2.50 Å, where O had 3 Ta at 1.98 to 2.14 Å and 1 O at 2.36 Å. At a charge of +4, it has 1 O at 1.14 Å, where O had 3 Ta at 1.98 to 2.14 Å and 1 O at 2.36 Å (of which 3 Ta are now 2.38 to 3.54 Å away and 1 O is now 3.13 Å away), and lies 1.6 Å off the site, and one O atom has moved 1.9 Å off its site.", "At a charge of +4, HSE06 leaves a force of 1.9 eV/Å, net of any in the perfect cell, on an atom, so that state might gain up to some tenths of an eV by relaxing.", "No charge more positive than +4 was calculated, though it may reach one, so a level may be missing. Only the nearest neighbours are listed, so longer bonds may be left out.", "The remaining notes are on the crystal's structure and ground state.", "The crystal lies 56 meV per atom above another structure of this formula, one built by analogy with a form of Nb₂O₅, in space group C2/c.", "Another structure of this formula, one from the Materials Project in space group C2/m, lies 42 meV per atom below the crystal."], "on_the_method": {"known_error": "Only two deep acceptors' levels were checked, which were 0.06 and 0.13 eV deeper than measured."}}, "run_times": {"this_property": ["Our DFT code, r²SCAN single point (21 atoms, 48 k-points): 16 s on 4 vCPUs (AMD EPYC).", "Our DFT code, HSE06 single point with band energies (21 atoms, 3×3×3 k-mesh, bands at 6 k-points): 1.9 min on 16 vCPUs (AMD EPYC).", "Our DFT code, r²SCAN single point with band energies (21 atoms, 75 k-points, bands at 4 k-points): 26 s on 4 vCPUs (AMD EPYC).", "Our DFT code, r²SCAN DFPT Γ-point phonons, permittivity and Born charges with their ground state (21 atoms, 48 k-points, further k-points of its own for the field's response): 69 s on 16 vCPUs (AMD EPYC).", "pydefect, finite-size charge corrections, 34 runs: 2 to 4 s each on 4 vCPUs, summing to 89 s.", "Its runs, timed or not, include those on the perfect crystal, and the semilocal search for the defect's structures."]}}